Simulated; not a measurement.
{"formula": "Tl2ZnFeF6", "space_group": "Immm", "property": "refractive index and optical absorption", "method": {"name": "r²SCAN+U by independent particles, moved to HSE06's gap, without excitons, local fields, phonons or spin–orbit coupling", "program": "dft", "known_error": "We have no test on magnets, and in our tests on 54 other crystals with direct gaps over 1.2 eV, it missed the refractive index measured below the gap by 3% on average."}, "notes": ["In a magnet one shift for all transitions is crude, and those within an ion's own shell, which colour many such crystals, are missing. If p, d or f levels of Tl form a band edge, spin–orbit coupling mixes them, which can brighten a weak or forbidden transition, though not one that parity forbids.", "Spin–orbit coupling, which is left out, narrows the band gap by an estimated 0.16 eV, and may move the onsets by as much.", "The onsets share the error of HSE06's gap. In our tests on 44 magnetic insulators of 3d metals, HSE06 missed the measured gap, mostly an edge of absorption, by 0.7 eV on average, and was usually too wide.", "The remaining notes are on the crystal's structure and ground state.", "In our tests on five chlorides and bromides, the gap in r²SCAN with a U was up to 1.5 eV too narrow. We have tested no fluoride, whose gap may be several eV too narrow.", "With spin–orbit coupling a gap in r²SCAN+U is usually too narrow, so it needn't be nearer the real one than the gap without.", "r²SCAN+U can choose the wrong magnetic order, or give one to a crystal that really has none."], "caution": "Some of these results are doubtful; see the notes after them.", "values": {"refractive_index_at_long_wavelengths": 1.83, "electronic_permittivity": 3.34, "refractive_index_at_589_nm": 1.87, "refractive_index_at_589_nm_by_polarisation": {"along a": 1.87, "along b": 1.86, "along c": 1.86}, "birefringence_at_long_wavelengths": 0.007, "birefringence_at_589_nm": 0.007, "abbe_number": 32, "onset_of_direct_absorption_at_1_per_μm_eV": 4.98, "onset_above_band_gap_eV": 1.78, "onset_of_direct_absorption_at_10_per_μm_eV": 5.22, "direct_absorption_at_589_nm_per_μm": 0, "efficiency_of_an_ideal_solar_cell_0.5_μm_thick_by_direct_absorption_percent": 0.0}, "structure": {"cell": {"a": 5.802, "b": 5.902, "c": 8.362}, "sites": [["Tl", "4i", 0, 0, 0.2519], ["Zn", "2b", 0, 0.5, 0.5], ["Fe", "2d", 0.5, 0, 0.5], ["F", "4j", 0.5, 0, 0.2436], ["F", "8n", 0.2476, 0.2457, 0]], "relaxed_in": "r²SCAN+U (U = 2.5 eV on Fe)", "starting_structure": "a calculated one from the Alexandria database"}, "ground_state": {"method": "r²SCAN+U", "program": "dft", "energy_above_hull_meV_per_atom": 0, "magnetic_order": "antiferromagnetic"}, "notes_on_the_results": {"notes": ["Every transition is moved up by 0.53 eV, which makes the least direct gap 3.20 eV, as in HSE06. That is also its band gap.", "The transition across r²SCAN+U's least direct gap is forbidden or nearly so: its Kane energy 2|p|²/m is under 0.01 eV. The first transition at that point whose mean Kane energy is 1 eV or more lies 1.76 eV higher.", "Direct absorption that is under 1 per μm, but can still matter in a thick piece, begins at the least direct gap of 3.20 eV.", "The polarisations' onsets lie close together: their spread, from where one reaches 1 per μm to where all do, is 0.08 eV.", "Up to 10 eV, the mean ε₂, smoothed by 0.1 eV, has peaks of 3.7 at 6.8 eV, 3.9 at 7.9 eV and 6.1 at 9.0 eV.", "The order of its spins splits polarisations that the given structure makes alike, so the spread of the onsets is unsure, and the birefringence may owe something to that order."]}, "run_times": {"this_property": ["HSE06 single point with band energies (20 atoms, 30 k-points, bands at 4 k-points, spin-polarised): 59 s on 16 vCPUs (Intel Xeon).", "r²SCAN+U single point with independent-particle optics (20 atoms, 192 k-points, 167 bands, k·p interpolation between the k-points, spin-polarised): 1.9 min on 16 vCPUs (Intel Xeon).", "r²SCAN+U single point with independent-particle optics (20 atoms, 192 k-points, 1 k-point for the optics, 42 empty bands, spin-polarised): 68 s on 16 vCPUs (Intel Xeon).", "Together these used 63 vCPU-minutes."]}}